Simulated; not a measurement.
{"formula": "HfCuSi", "space_group": "Pnma", "property": "orbital make-up of the electronic states", "method": {"name": "r²SCAN, with Löwdin's projections of the states", "program": "our DFT code", "known_error": "In our tests on 61 crystals, our DFT code and VASP agreed within 0.05 eV on a centre and 1 point on a share nine times in ten, but another choice of orbitals often changes a share by 10 to 60% of itself, and typically moves a centre by 0.1 eV, or by 0.3 for an early metal's d and 0.7 for a metal's p."}, "notes": ["Our DFT code projects the states on free atoms' orbitals, made orthogonal by Löwdin's method, and our own script averages over energy, so counts and shares are approximate.", "A shell's centre is the mean energy of the middle 80% of its filled states, over all its element's atoms, and its marks are the means around their 10% and 90% points. Its count includes its share of the bonds, so a formally empty shell has one too.", "Energies are from the Fermi level, and states are counted down to −12 eV, or −17 for Hf 5d and Si 3p. A shell may have gaps between its marks, so its centre is a mean and needn't be a level. Weight in a distant band can pull a mark far out, and the centre too.", "Densities of states are of both spins, and are converged to about 5%, except beside narrow peaks and in dips. Those at the Fermi level are averaged over about 0.1 eV, so beside a steep edge they take in its tail.", "The rest of the states lies in shells that aren't named, such as most elements' outer s, or in no orbital, as between the atoms. Most metals' empty p shells aren't projected on, so their neighbours' counts and shares take in part of that weight.", "These states are calculated without spin–orbit coupling, which would split Hf 5d."], "structure": {"cell": {"a": 6.418, "b": 3.881, "c": 7.216}, "sites": [["Hf", "4c", 0.0096, 0.25, 0.1927], ["Cu", "4c", 0.1697, 0.25, 0.5769], ["Si", "4c", 0.2796, 0.25, 0.8987]], "relaxed_in": "r²SCAN", "starting_structure": "a calculated one from the Materials Project"}, "values": {"filled_shells": {"Hf 5d": {"electrons_per_atom": 3.3, "centre_eV": -2.65, "lower_mark_eV": -7.2, "upper_mark_eV": -0.4}, "Cu 3d": {"electrons_per_atom": 9.6, "centre_eV": -4.07, "lower_mark_eV": -5.1, "upper_mark_eV": -2.7}, "Si 3p": {"electrons_per_atom": 3.3, "centre_eV": -3.71, "lower_mark_eV": -6.4, "upper_mark_eV": -1.3}}, "states_at_the_fermi_level_per_eV_per_atom": 0.39, "mean_states_per_eV_per_atom_in_ranges_from_the_fermi_level": {"−1.5 to 0 eV": 0.46, "−0.3 to 0 eV": 0.44, "0 to 0.3 eV": 0.32, "0 to 1.5 eV": 0.31}, "shares_at_the_fermi_level_percent": {"Hf 5d": 69, "Si 3p": 10, "Cu 3d": 9, "the rest": 12}, "states_at_the_fermi_level_per_eV_per_atom_of_its_element": {"Hf 5d": 0.8, "Cu 3d": 0.11, "Si 3p": 0.11}}, "ground_state": {"method": "r²SCAN", "program": "our DFT code", "energy_above_hull_meV_per_atom": 0, "magnetic_order": "none"}, "notes_on_the_results": {"notes": ["Within 1.5 eV of the Fermi level the density of states, per eV and atom and averaged over about 0.1 eV, is highest (0.58) at the lower end of that range. Within 1.5 eV of the Fermi level it is lowest (0.26) at +1.35 eV."]}, "run_times": {"this_property": ["Our DFT code, r²SCAN single point with density of states (12 atoms, 270 k-points, 1,530-point k-mesh for the density of states): 30 s on 16 vCPUs (AMD EPYC)."]}}